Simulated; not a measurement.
{"formula": "SiSSe", "space_group": "Ibam", "property": "random alloy", "of": {"alloy": "Si(S1-xSex)2", "x": 0.5}, "method": {"name": "r²SCAN+rVV10 on a special quasirandom cell of 108 atoms, at 0 K and without the entropy of mixing; the gap is HSE06's without spin–orbit coupling, self-consistent on one k-point, plus what a dense mesh adds in the end members, and with degenerate band edges averaged", "program": "The DFT code, and icet 4.0 for the arrangement", "known_error": "In our tests on 150 semiconductors to which it gave 1 to 4 eV, HSE06 missed the measured gap by 0.3 eV on average, and was up to about 1 eV too narrow in ionic ones; in 15 alloys, mostly of tetrahedral semiconductors, its bowing was 0.2 eV off on average."}, "notes": ["A point with no name holds a band edge of an end member, and in the alloy may lie on a valley's slope.", "The distances are means over each shared site's 2 nearest atoms.", "The formation energy is relative to diamond Si, trigonal Se and orthorhombic S₈.", "Coordinates of k are in the reciprocal axes of the conventional cell."], "structure": {"cell": {"a": 5.7, "b": 9.765, "c": 5.677}, "sites": [["Si", "4a", 0, 0, 0.25], [{"S": 0.5, "Se": 0.5}, "8j", 0.2136, 0.12, 0]], "relaxed_in": "r²SCAN+rVV10", "starting_structure": "one between the relaxed SiS2 and SiSe2, both begun in the structure of SiS2, which is a measured one from the Crystallography Open Database"}, "values": {"band_gap_eV": 3.13, "band_gap_with_spin_orbit_eV": 3.13, "gap_type": "indirect", "valence_top_at": "near k = (0.55, 0, 0)", "conduction_bottom_at": "zone-boundary point k = (0, 1, 0)", "least_direct_gap_eV": 3.44, "gaps_to_the_conduction_edge_at_other_points_eV": {"near k = (0, 1, 0.17)": 3.14}, "bowing_at_this_x_eV": 0.56, "end_members_gaps_in_this_structure_eV": {"SiS2": 3.84, "SiSe2": 2.64}, "mixing_energy_meV_per_atom": 4.4, "interaction_parameter_eV_per_shared_site": 0.026, "formation_energy_eV_per_atom": -0.614, "density_g_per_cm3": 2.92, "volume_Å3_per_atom": 26.33, "volume_above_vegards_law_percent": 0.8, "mean_nearest_neighbour_distances_Å": {"Si–S": 2.14, "Si–Se": 2.28}}, "ground_state": {"method": "r²SCAN+rVV10", "program": "dft", "energy_above_hull_meV_per_atom": 15}, "notes_on_the_results": {"notes": ["The bowing is of the gap from near k = (0.55, 0, 0) to zone-boundary point k = (0, 1, 0), which is 3.90 eV in SiS2 and 2.64 in SiSe2.", "Among measured and predicted phases the hull is of SiS2 (P2_1/c) and SiSe2 (P2_1/c), and lies 11 meV per atom below the end members in this structure, from which the mixing energy is taken.", "The structure is the supercell's average, in SiS2's symmetry, and the atoms lie up to 0.26 Å from its sites. A learned potential took the relaxation's first steps, and DFT finished it.", "The SiS₂ on the hull lies 7 meV per atom below a measured form, which is in space group Ibam (COD 1010272).", "The SiSe₂ on the hull lies 15 meV per atom below a measured form, which is in space group Ibam (COD 2107125).", "Another structure of this formula, one from OQMD in space group C2/m, is level with the crystal, and has nearly the same volume."]}, "run_times": {"this_property": ["r²SCAN+rVV10 single point, 4 runs (6 atoms): from 4 s (72 k-points, spin-polarised) to 11 s (144 k-points) on 4 vCPUs (AMD EPYC), summing to 32 s.", "r²SCAN+rVV10 relaxation, 4 runs (6 atoms): from 5 s (245 k-points, 2 steps) to 13 s (72 k-points, 10 steps) on 4 vCPUs (AMD EPYC), summing to 31 s.", "r²SCAN+rVV10 relaxation, 2 runs: 7 s (6 atoms, 245 k-points, 2 steps) and 3.1 min (108 atoms, 2×2×2 k-mesh, 6 steps) on 16 vCPUs (AMD EPYC).", "r²SCAN+rVV10 single point with band energies, 6 runs (6 atoms): from 4 s (72 k-points, bands at 11 k-points) to 8 s (72 k-points, bands at 78 k-points) on 4 vCPUs (AMD EPYC), summing to 34 s.", "r²SCAN+rVV10 single point with band energies (108 atoms, 1 k-point, bands at 4 k-points): 33 s on 16 vCPUs (AMD EPYC).", "The learned potential PET-MAD, first guess at the structure, which DFT may not use (6 atoms): 12 s on 4 vCPUs (AMD EPYC).", "The learned potential PET-MAD, relaxations of the shaken end members, with the choice of their supercell (108 atoms): 2.9 min on 4 vCPUs (AMD EPYC).", "HSE06 single point with band energies, 4 runs (6 atoms, bands at 5 k-points): from 7 s (32 k-points) to 19 s (18 k-points) on 16 vCPUs (AMD EPYC), summing to 51 s.", "icet and the learned potential PET-MAD, search for a special quasirandom structure, and its relaxation to start DFT from (108 atoms): 2.4 min on 4 vCPUs (AMD EPYC).", "r²SCAN+rVV10+SOC single point with band energies, 2 runs (6 atoms, 18 k-points, bands at 5 k-points): 7 to 10 s each on 4 vCPUs (AMD EPYC).", "HSE06 single point with unfolded bands (108 atoms, 1 k-point, bands at 3 k-points): 18 min on 32 vCPUs (AMD EPYC).", "Together these used 11 vCPU-hours.", "Its runs, timed or not, include those on its pure end members."]}}